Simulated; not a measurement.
{"formula": "AgMnTe3", "space_group": "R-3", "property": "relaxed structure and formation energy", "method": {"name": "r²SCAN+rVV10", "program": "dft"}, "notes": ["The values with spin–orbit coupling rest on a further run, with no atom moved and the spins started along c. All the others leave it out.", "The hull is built from a list of measured and predicted phases of these elements, in the same method. Most of those were relaxed by a learned potential and then loosely by DFT, which in a few left the potential's cell as it was.", "In our tests the cohesive energies of 22 transition metals missed by 0.4 eV per atom on average, and a compound carries its elements' errors in proportion.", "The states at the Fermi level are averaged over about 0.1 eV.", "The formation energy is relative to fcc Ag, antiferromagnetic δ-Mn (lower in r²SCAN+rVV10 than its usual form) and trigonal Te.", "Our list of phases has no other structure of this formula, so none was compared.", "r²SCAN+rVV10 can give a metal moments that are too large, or that the real one lacks, and can choose the wrong order."], "structure": {"cell": {"a": 7.116, "c": 17.97}, "sites": [["Ag", "6c", 0, 0, 0.135], ["Mn", "6c", 0, 0, 0.336], ["Te", "18f", 0.0041, 0.3699, 0.9185]], "relaxed_in": "r²SCAN+rVV10", "before_relaxation": {"source": "a calculated one from the Alexandria database", "space_group": "R-3", "cell": {"a": 7.12, "c": 18.083}, "sites": [["Ag", "6c", 0, 0, 0.1297], ["Mn", "6c", 0, 0, 0.3359], ["Te", "18f", 0.0043, 0.3763, 0.9192]]}}, "values": {"formation_energy_eV_per_atom": -0.179, "energy_above_hull_meV_per_atom": 91, "cohesive_energy_eV_per_atom": 3.01, "band_gap_eV": 0.0, "states_at_fermi_level_per_eV_per_atom": 0.52, "unenhanced_sommerfeld_coefficient_mJ_per_K2_per_mol_of_atoms": 1.23, "density_g_per_cm3": 6.9, "volume_Å3_per_atom": 26.27, "magnetic_order": "ferromagnetic", "kind_of_order_is_decided_in_this_method": true, "net_moment_μB_per_formula_unit": 2.61, "formation_energy_with_spin_orbit_eV_per_atom": -0.182, "band_gap_with_spin_orbit_eV": 0.0, "states_at_fermi_level_with_spin_orbit_per_eV_per_atom": 0.49, "dimensions_of_bonding": 3, "is_polar": false, "nearest_neighbours_Å": {"Mn–Te": 2.69, "Ag–Te": 2.79}, "neighbours": {"Ag": "6 Te (3 at 2.79 and 3 at 3.07 Å) [AgTe₆ octahedron, angles 78 to 109°]", "Mn": "6 Te (3 at 2.69 and 3 at 2.70 Å) [MnTe₆ octahedron, angles 81 to 95°]", "Te": "2 Mn at 2.69 and 2.70 Å and 2 Ag at 2.79 and 3.07 Å"}, "shortest_distances_of_other_pairs_Å": {"Ag–Mn": 3.61}, "lowest_mixture_of_other_formulas": [{"formula": "MnTe2", "space_group": "P-3m1", "share_of_atoms": 0.6, "formation_energy_eV_per_atom": -0.41, "structure_is_by_analogy": true}, {"formula": "Ag2Te", "space_group": "P2_1/c", "share_of_atoms": 0.3, "formation_energy_eV_per_atom": -0.081, "structure_is_from": "the Materials Project"}, {"formula": "Te", "share_of_atoms": 0.1}], "energy_above_that_mixture_meV_per_atom": 91}, "notes_on_the_results": {"notes": ["DFT reaches this structure both by itself and after a learned potential has taken the relaxation's first steps. No distortion of lower symmetry was looked for, except any that an order of spins or orbitals brings, so the crystal may be unstable against one.", "Through its 6 Te, Ag shares a face with 1 Mn, edges with 3 Ag, and corners with 9 Mn. Through its 6 Te, Mn shares a face with 1 Ag, edges with 3 Mn, and corners with 9 Ag.", "The MnTe₂ in the mixture lies 5 meV per atom below a measured form, which is in space group Pa-3 (COD 1011352)."], "on_the_method": {"known_error": "On compounds with a large volume per atom in our tests, it missed measured formation enthalpies by 0.06 eV per atom and volumes by 1.7% on average. Its competing phases and elements may have used any of our builds. Put on one zero, their energies agreed within 0.13 meV per atom in nine of ten, but about one magnetic run in fifty ended in another state."}}, "run_times": {"relaxation_and_ground_state": ["The learned potential PET-OMat, first guess at the structure, which DFT may not use (10 atoms): 9 s on 4 vCPUs (Intel Xeon).", "r²SCAN+rVV10 single point, 3 runs (10 atoms, spin-polarised): from 12 s (50 k-points) to 16 s (4×4×4 k-mesh, light settings) on 4 vCPUs (Intel Xeon), summing to 41 s.", "r²SCAN+rVV10 single point, 18 runs (spin-polarised): from 7 s (10 atoms, 4×4×4 k-mesh, light settings) to 73 s (40 atoms, 98 k-points) on 16 vCPUs, summing to 8.5 min.", "r²SCAN+rVV10 relaxation, 4 runs (spin-polarised): from 16 s (10 atoms, 4×4×4 k-mesh, 6 steps) to 1.7 min (40 atoms, 49 k-points, 6 steps) on 16 vCPUs (Intel Xeon), summing to 3.0 min.", "r²SCAN+rVV10 single point with band energies (10 atoms, 392 k-points, bands at 145 k-points, spin-polarised): 41 s on 16 vCPUs (Intel Xeon).", "r²SCAN+rVV10 single point with density of states (10 atoms, 4×4×4 k-mesh, 8×8×8 k-mesh for the density of states, spin-polarised): 15 s on 16 vCPUs (Intel Xeon).", "r²SCAN+rVV10+SOC single point with density of states (10 atoms, 4×4×4 k-mesh, 8×8×8 k-mesh for the density of states): 33 s on 16 vCPUs (Intel Xeon).", "Together these used 3.5 vCPU-hours."]}}